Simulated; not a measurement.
{"formula": "NdAlGe", "space_group": "I4_1md", "property": "relaxed structure and ground state", "method": {"name": "MS2", "program": "VASP 6.6.1", "in_general": "The crystal is relaxed with density functional theory in VASP, a plane-wave PAW code, using MS2, a meta-GGA functional, with spin. DFT starts from a learned potential's guess (PET-MAD or PET-OMat) where that lies near the starting structure, and from the starting structure too where the guess goes far. A few collinear magnetic orders are tried wherever a moment survives, and the relaxation keeps the starting symmetry unless such an order lowers it. All this is at 0 K, for perfectly ordered crystals, without zero-point energy, spin–orbit coupling, a Hubbard U or long-range dispersion forces. VASP gives the energies, forces and stresses, and our own optimiser moves the atoms and the cell, with the stress corrected for the finite cutoff. In our tests, runs on one structure settled in states up to 0.17 eV per atom apart, and volumes were up to 8% too small.", "caveats": ["Holding 4f in the core can leave false steps in formation energy against La and Lu, which keep it in the valence. We haven't measured them in MS2. A frozen 4f shell overstates the lanthanides' contraction. In our r²SCAN tests against measured cells, insulators' volumes were typically 2% too large with Pr or Nd and 1 to 2% too small with Dy to Tm, against 0.5% too large with Y, La or Lu.", "Our PAW files hold the 4f electrons of Nd in the core, as those of a trivalent ion, so its 4f moments and levels are left out unless a method treats that shell by name."]}, "notes": ["Nd is calculated as trivalent, with its 4f electrons held in the core, so their moment and levels are left out.", "Holding 4f in the core can leave false steps in formation energy against La and Lu, which keep it in the valence. We haven't measured them in MS2. A frozen 4f shell overstates the lanthanides' contraction. In our r²SCAN tests against measured cells, insulators' volumes were typically 2% too large with Pr or Nd and 1 to 2% too small with Dy to Tm, against 0.5% too large with Y, La or Lu."], "values": {"volume_Å3_per_atom": 21.6, "density_g_per_cm3": 6.25, "formation_energy_eV_per_atom": -0.739, "band_gap_eV": 0.0, "magnetic_order_without_4f_moments": "none"}, "structure": {"cell": {"a": 4.208, "c": 14.64}, "sites": [["Nd", "4a", 0, 0, 0], ["Al", "4a", 0, 0, 0.4156], ["Ge", "4a", 0, 0, 0.581]], "relaxed_in": "MS2", "starting_structure": "a calculated one from the Materials Project", "before_relaxation": {"space_group": "I4_1md", "cell": {"a": 4.268, "c": 14.655}, "sites": [["Nd", "4a", 0, 0, 0], ["Al", "4a", 0, 0, 0.416], ["Ge", "4a", 0, 0, 0.5821]]}}, "notes_on_the_results": {"notes": ["Relaxed NdAlGe: space group I4_1md, 6 atoms in the primitive cell, 21.60 Å³ per atom, 6.25 g/cm³", "Neighbours: Nd has 6 Ge (4 at 3.20 and 2 at 3.25 Å) and 6 Al (2 at 3.21 and 4 at 3.22 Å). Al has 3 Ge (1 at 2.42 and 2 at 2.44 Å) and 6 Nd (2 at 3.21 and 4 at 3.22 Å). Ge has 3 Al (1 at 2.42 and 2 at 2.44 Å) and 6 Nd (4 at 3.20 and 2 at 3.25 Å).", "Formation energy: −0.739 eV per atom, from double hcp Nd (space group P6_3/mmc), fcc Al (space group Fm-3m) and Ge (space group Fd-3m).", "Magnetism: no moments. No lower state came from starting with parallel spins. Nd's 4f moment is left out, since its 4f electrons are held in the core.", "Band gap (MS2): none, as the valence and conduction bands overlap, by at least 0.23 eV. The density of states at the Fermi level, averaged over about 0.1 eV, is 0.04 per eV per atom."]}, "run_times": {"this_calculation": ["VASP, MS2 single point, 5 runs (6 atoms): from 74 s (243 k-points, light settings) to 3.1 min (400 k-points) on 4 vCPUs, summing to 11 min.", "The learned potential PET-OMat, finite-difference Hessian to precondition DFT's relaxation (6 atoms): 9 s on 4 vCPUs (Intel Xeon).", "VASP, MS2 relaxation (6 atoms, 64 k-points, 4 steps): 4.5 min on 16 vCPUs (AMD EPYC).", "VASP, MS2 single point with band energies (6 atoms, 400 k-points, bands at 475 k-points): 8.5 min on 16 vCPUs (Intel Xeon).", "Together these used 4.2 vCPU-hours."]}}